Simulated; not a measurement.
{"formula": "AgSO4", "space_group": "P-1", "property": "band gap", "method": {"name": "HSE06, without phonons or spin–orbit coupling", "program": "dft", "known_error": "We have no test on such magnets, and in our tests on 44 magnetic insulators of 3d metals HSE06 missed the measured gap by 0.7 eV on average."}, "notes": ["Whether the gap is direct is judged in the zone of the magnetic cell, which is twice as large as the crystal's primitive cell and folds its bands.", "The remaining notes are on the crystal's structure and ground state.", "r²SCAN can choose the wrong magnetic order, or give one to a crystal that really has none."], "structure": {"cell": {"a": 4.683, "b": 4.774, "c": 8.202, "alpha": 74.15, "beta": 84.31, "gamma": 68.44}, "sites": [["Ag", "1a", 0, 0, 0], ["Ag", "1f", 0.5, 0, 0.5], ["S", "2i", 0.0832, 0.6058, 0.7408], ["O", "2i", 0.0935, 0.2827, 0.7611], ["O", "2i", 0.2262, 0.6156, 0.8916], ["O", "2i", 0.2376, 0.1692, 0.2704], ["O", "2i", 0.2556, 0.6756, 0.5839]], "relaxed_in": "r²SCAN", "starting_structure": "a calculated one from the Materials Project"}, "values": {"band_gap_eV": 2.0, "gap_type": "indirect, but nearly direct", "least_direct_gap_eV": 2.02, "sizes_of_the_largest_moments_within_atomic_spheres_μB": {"Ag": 0.55}}, "ground_state": {"method": "r²SCAN", "program": "dft", "energy_above_hull_meV_per_atom": 0, "band_gap_eV": 0.63, "magnetic_order": "antiferromagnetic"}, "run_times": {"this_property": ["HSE06 single point with band energies (24 atoms, 24 k-points, bands at 7 k-points, spin-polarised): 61 s on 16 vCPUs (AMD EPYC)."]}}